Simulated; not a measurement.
{"formula": "Sc2CrPd9", "space_group": "P4/mmm", "property": "magnetocrystalline anisotropy and orbital moments", "method": {"name": "r²SCAN with spin–orbit coupling, in the projected form, by second variation, summed by tetrahedra", "program": "dft", "known_error": "On 20 ferromagnetic metals in our tests, given their measured structures and orders, it had the measured easy direction for 16 and the anisotropy constant within a factor of two for 10, but another order can reverse its sign. r²SCAN has no unique form for spins that can tilt. On 60 random magnets with small cells, in the DFT code but with smearing, older PAW data and coarser k-meshes, the spin–orbit part in its multicollinear form, which we trust less, differed from the projected form's by a median of 21%, and had the other sign for 6. In the projected form, second variation came within 10% of self-consistent runs for 56 of the 58 of those that had both."}, "notes": ["In the calculated order, spins are opposed in all of the Cr–Cr pairs at 3.95 Å and in none at 5.58 Å. The real crystal's pattern can be another.", "The anisotropy is for 0 K, and includes the dipolar energy. We haven't tested the orbital moments against measurements.", "The remaining notes are on the crystal's structure and ground state.", "r²SCAN puts the magnetic metals Cr, Fe and Co too low in energy beside many of their compounds, so one that has been made can seem unstable, most of all where that element is among its competing phases.", "r²SCAN can give a metal moments that are too large, or that the real one lacks, and can choose the wrong order."], "values": {"anisotropy_constant_MJ_per_m3": 0.18, "anisotropy_energy_meV_per_magnetic_atom": 0.21, "easy_axis": "c", "direction_is_clear_of_the_k_point_error": true, "orbital_moments_μB": {"spins along c": {"Cr": 0.004}, "spins along a": {"Cr": -0.006}}}, "structure": {"cell": {"a": 3.946, "c": 11.874}, "sites": [["Sc", "2g", 0, 0, 0.3317], ["Cr", "1a", 0, 0, 0], ["Pd", "1c", 0.5, 0.5, 0], ["Pd", "2e", 0, 0.5, 0.5], ["Pd", "2h", 0.5, 0.5, 0.3314], ["Pd", "4i", 0, 0.5, 0.1629]], "relaxed_in": "r²SCAN", "starting_structure": "a calculated one from the Alexandria database"}, "ground_state": {"method": "r²SCAN", "program": "dft", "energy_above_hull_meV_per_atom": 9, "magnetic_order": "antiferromagnetic"}, "notes_on_the_results": {"notes": ["Spin–orbit coupling is added to the collinear state by second variation. In r²SCAN the spin moments within atomic spheres are Sc ±0.04, Cr ±3.47 μB.", "The easy axis is c. Spins at right angles to it, along a, cost 0.210 meV per magnetic atom more, so K = 0.182 MJ/m³, to within about 0.031 from the k-points and how they are summed.", "In meV per magnetic atom, the energy along a less that along c is made of +0.118 from spin–orbit coupling in second variation with smearing, +0.071 from removing the smearing and +0.021 from the dipolar fields between the atoms (without a sample's shape). Half the change in each element's spin–orbit energy is Sc +0.002, Cr −0.109, Pd +0.213. That splits what two elements cause together equally between them, and would add up to the first part if second order were exact. The shares leave out what removing the smearing adds, so they are at best a rough guide to which element causes the anisotropy.", "Orbital moments are means over a site's atoms, projected on orthogonalised (Löwdin) atomic orbitals, in second variation, and positive where parallel to the atom's spin.", "The dipolar part is summed over the spin density of the run without spin–orbit coupling. It leaves out each atom's field on itself, taking an atom to be all the points that lie nearest to it. With touching spheres as the atoms, it would be +0.020 meV per magnetic atom, in place of +0.021.", "In its projected form, r²SCAN sees the spin density only along the direction that is being tested, so a tilt of the spins away from that direction has no exchange field.", "The finest k-mesh has 1,176 points. The directions' energies are summed on it by tetrahedra, which have no smearing but converge more slowly with the k-mesh. The density, the spin and orbital moments and the elements' shares have a Gaussian smearing of 0.1 eV. The PAW data and the cutoff, of 528 eV, are the defaults of the DFT code."]}, "run_times": {"this_property": ["r²SCAN single point (24 atoms, 147 k-points, spin-polarised): 57 s on 8 vCPUs (Intel Xeon).", "NumPy and SciPy, dipolar sum over the spin density: 19 s on 8 vCPUs (Intel Xeon).", "r²SCAN single point with force-theorem magnetic anisotropy, continued from the converged state (24 atoms, 147 k-points, 1,176-point k-mesh for the non-self-consistent bands, spin-polarised): 11 min on 8 vCPUs (Intel Xeon).", "Together these used 95 vCPU-minutes."]}}